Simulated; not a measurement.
{"formula": "Tl3Bi2SbSe6", "space_group": "C2/m", "property": "Bader charges", "method": {"name": "r²SCAN+rVV10, with Bader's analysis of the density", "program": "our DFT code", "known_error": "In our tests on over 100 crystals, our DFT code's and VASP's mean charges of an element differed by 0.01 e in the median, and by about 0.3 e at most, in perchlorates, where our DFT code's match a calculation with all the electrons."}, "notes": ["A Bader charge is not an oxidation state: in a salt it's usually smaller, and in an alloy it also counts how the atoms share the space.", "Our own script averages the atoms' charges, and gives any maximum of the density on a bond between two like atoms of a non-metal or metalloid to those atoms.", "The values leave out spin–orbit coupling.", "The remaining notes are on the crystal's structure and ground state.", "The ground state's two gaps alone don't show whether spin–orbit coupling has inverted the bands.", "Without spin–orbit coupling, the gap in r²SCAN+rVV10 of a compound of Pb, Bi or Po can be far wider than the real one, as it is in PbTe and Bi₂Te₃."], "values": {"mean_charges_e": {"Tl": 0.55, "Bi": 1.14, "Sb": 1.02, "Se": -0.82}, "mean_basin_volumes_Å3": {"Tl": 30.1, "Bi": 24.0, "Sb": 22.7, "Se": 31.2}}, "structure": {"cell": {"a": 7.31, "b": 12.656, "c": 7.915, "beta": 107.92}, "sites": [["Tl", "2a", 0, 0, 0], ["Tl", "4g", 0, 0.3308, 0], ["Bi", "4h", 0, 0.1664, 0.5], ["Sb", "2d", 0, 0.5, 0.5], ["Se", "4i", 0.2456, 0, 0.7187], ["Se", "8j", 0.2358, 0.3362, 0.7164]], "relaxed_in": "r²SCAN+rVV10", "starting_structure": "a calculated one from the Alexandria database"}, "ground_state": {"method": "r²SCAN+rVV10", "program": "our DFT code", "energy_above_hull_meV_per_atom": 2, "magnetic_order": "none"}, "run_times": {"this_property": ["Our DFT code, r²SCAN+rVV10 single point with Bader charges (12 atoms, 5×5×5 k-mesh): 13 s on 16 vCPUs (AMD EPYC)."]}}